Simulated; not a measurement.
{"formula": "Mn3(AsO4)(OH)4", "space_group": "Pnma", "property": "magnetic ground state among collinear orders", "method": {"name": "r²SCAN+U (U = 1.7 eV on Mn)", "program": "dft", "known_error": "On oxides and halides with a U in our tests, it told rightly whether a magnet has a net moment or is an antiferromagnet in 158 of 184, missed measured ordered moments by 0.3 μB on average, and gave an order to 10 of 11 that really have none. Its competing phases and elements may have used any of our builds. Put on one zero, their energies agreed within 0.13 meV per atom in nine of ten, but about one magnetic run in fifty ended in another state."}, "notes": ["The moments are spins alone, and a site's is that within a sphere whose radius is about 0.4 of its atom's shortest bond.", "A label such as Mn1 counts that element's sites, in the structure's order.", "In our tests on oxides of divalent Mn or Ni, the gap in r²SCAN with a U was mostly too narrow, by up to 1.8 eV."], "caution": "Some of these results are doubtful; see the notes after them.", "values": {"magnetic_order": "antiferromagnetic", "kind_of_order_is_decided_in_this_method": true, "net_moment_μB_per_formula_unit": 0.0, "site_moments_μB": {"Mn1": [3.4, -3.4], "Mn2": [4.23, -4.23], "O3": [0.04, -0.04]}, "list_of_orders": [{"order": "the ground state's order (spins opposed in none of the Mn1–Mn2 pairs at 3.12 Å, all of the Mn2–Mn2 pairs at 3.15 Å and none of the Mn1–Mn2 pairs at 4.84 Å)", "energy_meV_per_magnetic_atom": -7.6}, {"order": "spins opposed in none of the Mn1–Mn2 pairs at 3.12 Å, all of the Mn2–Mn2 pairs at 3.15 Å and all of the Mn1–Mn2 pairs at 4.84 Å", "energy_meV_per_magnetic_atom": -6.1}, {"order": "spins opposed in 1/4 of the Mn1–Mn2 pairs at 3.12 Å, all of the Mn2–Mn2 pairs at 3.15 Å and 1/4 of the Mn1–Mn2 pairs at 4.84 Å", "energy_meV_per_magnetic_atom": -5.8}, {"order": "spins opposed in all of the Mn1–Mn2 pairs at 3.12 Å, all of the Mn2–Mn2 pairs at 3.15 Å and none of the Mn1–Mn2 pairs at 4.84 Å", "energy_meV_per_magnetic_atom": -1.8}, {"order": "parallel spins", "energy_meV_per_magnetic_atom": 0}]}, "structure": {"cell": {"a": 9.513, "b": 13.084, "c": 5.371}, "sites": [["Mn", "4a", 0, 0, 0], ["Mn", "8d", 0.0228, 0.1305, 0.4849], ["H", "8d", 0.1762, 0.1357, 0.0505], ["H", "8d", 0.2003, 0.522, 0.6966], ["As", "4c", 0.3489, 0.25, 0.5247], ["O", "4c", 0.1707, 0.25, 0.5546], ["O", "4c", 0.3995, 0.25, 0.2206], ["O", "8d", 0.0901, 0.6441, 0.1708], ["O", "8d", 0.0991, 0.5053, 0.6883], ["O", "8d", 0.143, 0.0821, 0.1592]], "relaxed_in": "r²SCAN+U (U = 1.7 eV on Mn)", "starting_structure": "a measured one from the Crystallography Open Database"}, "ground_state": {"method": "r²SCAN+U", "program": "dft", "energy_above_hull_meV_per_atom": 0}, "notes_on_the_results": {"notes": ["By their coarse meshes of k-points, the list's energies can be several meV off.", "Spins are opposed in all of the Mn2–Mn2 pairs at 3.13 Å and in none of the Mn1–Mn2 pairs at 3.26 Å. The spins form (010) layers 1.7 to 3.1 Å apart, three up and three down.", "This is the lowest state found from 55 collinear starts. The list's distances and energies, per Mn, are from rougher runs with fewer k-points, on the structure relaxed from parallel spins. With the two compared states relaxed and with the full k-points, this state lies 7.9 meV per Mn below parallel spins. The list leaves out further states, from −5.2 up.", "The electrons with a U may settle in several states, and this is the lowest that a search found in this cell."]}}